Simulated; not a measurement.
{"formula": "Ca5Si3", "space_group": "I4/mcm", "property": "relaxed structure and formation energy", "method": {"name": "r²SCAN", "program": "dft", "known_error": "On alloys and other crystals with few anions or none in our tests, it missed measured formation enthalpies by 0.05 eV per atom and volumes by 1.5% on average. Its competing phases and elements may have used any of our builds. Put on one zero, their energies agreed within 0.13 meV per atom in nine of ten, but about one magnetic run in fifty ended in another state."}, "notes": ["A learned potential took the relaxation's first steps, and DFT finished it. No distortion of lower symmetry was looked for, except any that an order of spins or orbitals brings, so the crystal may be unstable against one.", "The hull is built from a list of measured and predicted phases of these elements, in the same method. Most of those were relaxed by a learned potential and then loosely by DFT, which in a few left the potential's cell as it was.", "A label such as Ca1 counts that element's sites, in the structure's order.", "The formation energy is relative to fcc Ca and diamond Si."], "caution": "Some of these results are doubtful; see the notes after them.", "structure": {"cell": {"a": 7.645, "c": 14.754}, "sites": [["Ca", "4c", 0, 0, 0], ["Ca", "16l", 0.181, 0.681, 0.1391], ["Si", "4a", 0, 0, 0.25], ["Si", "8h", 0.3879, 0.8879, 0]], "relaxed_in": "r²SCAN", "before_relaxation": {"source": "a guess, made by putting other elements into another crystal's structure, and relaxing or resizing it with learned potentials", "space_group": "P4/ncc", "origin_choice": 2, "cell": {"a": 7.638, "c": 14.805}, "sites": [["Ca", "4c", 0.25, 0.25, 0.2437], ["Ca", "16g", 0.0667, 0.5722, 0.1093], ["Si", "4c", 0.25, 0.25, 0.0029], ["Si", "8f", 0.1387, 0.8613, 0.25]]}}, "values": {"formation_energy_eV_per_atom": -0.564, "energy_above_hull_meV_per_atom": 0, "cohesive_energy_eV_per_atom": 3.62, "band_gap_eV": 0.0, "states_at_fermi_level_per_eV_per_atom": 0.25, "unenhanced_sommerfeld_coefficient_mJ_per_K2_per_mol_of_atoms": 0.58, "density_g_per_cm3": 2.19, "volume_Å3_per_atom": 26.94, "magnetic_order": "none", "dimensions_of_bonding": 3, "is_polar": false, "nearest_neighbours_Å": {"Si–Si": 2.42, "Ca–Si": 3.04}, "neighbours": {"Ca1": "6 Si (4 at 3.09 and 2 at 3.69 Å) and 8 Ca at 3.47 Å", "Ca2": "5 Si (1 at 3.04, 2 at 3.08 and 2 at 3.25 Å) and 8 Ca at 3.47 to 3.97 Å", "Si1": "10 Ca (8 at 3.25 and 2 at 3.69 Å)", "Si2": "1 Si at 2.42 Å and 8 Ca (2 at 3.04, 4 at 3.08 and 2 at 3.09 Å)"}, "lowest_mixture_of_other_formulas": [{"formula": "Ca2Si", "space_group": "Pnma", "share_of_atoms": 0.75, "formation_energy_eV_per_atom": -0.544, "structure_is_from": "the Materials Project"}, {"formula": "CaSi", "space_group": "Cmcm", "share_of_atoms": 0.25, "formation_energy_eV_per_atom": -0.609, "structure_is_from": "the Materials Project"}], "energy_above_that_mixture_meV_per_atom": -4}, "measured": ["Measured at an unlisted temperature: a = 7.649 Å and c = 14.835 Å (Leon-Escamilla and Corbett, Journal of Solid State Chemistry 159, 149, 2001; COD 1525743). The relaxed volume is 0.7% smaller. In the measured cell, the relaxed fractional coordinates put every atom within 0.02 Å of its measured place.", "The measured enthalpy of formation is −0.573 ± 0.036 eV per atom, at 298 K, from vapour pressures by Knudsen effusion, taken here to be of the form with space group I4/mcm (Brutti et al., Journal of Alloys and Compounds, 2001).", "A measured enthalpy of formation is usually for about 298 K, and from the elements in their standard states. It includes zero-point motion and the heat that the compound and its elements take up from 0 K, which a calculated formation energy leaves out.", "Measured: density 2.22 g/cm³ (Cr5B3 type, single crystal, X-ray density).", "Measured: formation enthalpy -442.4 kJ/mol (powder, 298 K, Knudsen effusion mass spectrometry and microbalance).", "Measured: volume 27.13 Å³/atom (diffraction)."], "notes_on_the_results": {"notes": ["The states at the Fermi level are averaged over about 0.1 eV. Its bands overlap so little that this average may be what gives it most of them, so they and the Sommerfeld coefficient are only rough.", "The crystal's relaxation began in space group P4/ncc with 32 atoms in the primitive cell, and ended within 0.03 Å of the higher symmetry of space group I4/mcm.", "Another structure of this formula, one built by analogy with a form of Ba₅Si₃, in space group P4/ncc, is level with the crystal, and has nearly the same volume.", "The relaxed crystal is itself among the listed phases, one from the Materials Project, and the Materials Project or the COD lists a sample in its space group.", "No moments survive from a start with parallel spins.", "It has no gap, as the valence and conduction bands overlap, by at least 0.15 eV."]}, "run_times": {"relaxation_and_ground_state": ["The learned potential PET-MAD, first guess at the structure, which DFT may not use (32 atoms): 11 s on 4 vCPUs (AMD EPYC).", "r²SCAN single point, 5 runs: from 11 s (16 atoms, 3×3×3 k-mesh, spin-polarised) to 95 s (32 atoms, 18 k-points, spin-polarised) on 4 vCPUs, summing to 3.2 min.", "r²SCAN single point, 2 runs (32 atoms, 75 k-points, light settings): 14 s and 43 s (spin-polarised) on 16 vCPUs (Intel Xeon).", "r²SCAN relaxation, 3 runs: from 5 s (16 atoms, 5×5×5 k-mesh, 2 steps) to 35 s (32 atoms, 75 k-points, 6 steps) on 16 vCPUs (Intel Xeon), summing to 61 s.", "r²SCAN single point with band energies, 3 runs (16 atoms, 5×5×5 k-mesh): from 8 s (bands at 18 k-points) to 23 s (bands at 199 k-points) on 16 vCPUs (Intel Xeon), summing to 43 s.", "Together these used 57 vCPU-minutes."]}}